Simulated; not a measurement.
{"formula": "TiNbMo", "space_group": "I4mm", "property": "plasma frequency and Fermi velocity", "method": {"name": "r²SCAN", "program": "The DFT code and BoltzTraP2 26.3.1", "known_error": "In our tests on 28 metals, its plasma frequencies missed the measured ones by 13% in the median and were mostly too high, most of all in the magnets Fe and FeSn, at 1.7 and 2.6 times the measured."}, "notes": ["BoltzTraP2 interpolated the bands from 2326 irreducible k-points. The sums over the Fermi surface are at 300 K, without spin–orbit coupling. The plasma frequency is Drude's, unscreened. All electrons are taken to have one mean free path λ, which isn't calculated. Correlations that make electrons heavier are left out."], "values": {"plasma_frequency_eV": 5.29, "rms_fermi_velocity_1e5_m_per_s": 3.69, "resistivity_times_mean_free_path_1e-16_ohm_m2": 7.09, "lowest_plasma_frequency_eV": 3.76, "highest_plasma_frequency_eV": 5.9, "resistivity_times_mean_free_path_along_best_axis_1e-16_ohm_m2": 5.85, "resistivity_times_mean_free_path_along_worst_axis_1e-16_ohm_m2": 12.4}, "structure": {"cell": {"a": 3.215, "c": 9.694}, "sites": [["Ti", "2a", 0, 0, 0], ["Nb", "2a", 0, 0, 0.3127], ["Mo", "2a", 0, 0, 0.6591]], "relaxed_in": "r²SCAN", "starting_structure": "a calculated one from the Alexandria database"}, "ground_state": {"method": "r²SCAN", "program": "dft", "energy_above_hull_meV_per_atom": 39, "magnetic_order": "none"}, "notes_on_the_results": {"notes": ["The plasma frequency is 5.90 eV in the ab plane and 3.76 along c, with a root mean square of 5.29. On their own k-mesh, these sums have 1.31 states per eV and atom at the Fermi level.", "The resistivity times λ is 5.85 × 10⁻¹⁶ Ω m² in the ab plane and 12.4 along c, with a harmonic mean of 7.09.", "The remaining notes are on the crystal's structure and ground state.", "Another structure of this formula, one from Alexandria in space group P3m1, lies 21 meV per atom below the crystal."]}, "run_times": {"this_property": ["r²SCAN single point with band energies, 6 runs (3 atoms, 864 k-points): from 10 s (bands at 320 k-points) to 20 s (bands at 851 k-points) on 4 vCPUs (Intel Xeon), summing to 79 s.", "r²SCAN single point with band energies (3 atoms, 864 k-points, bands at 2,326 k-points): 20 s on 16 vCPUs (Intel Xeon).", "BoltzTraP2, band interpolation and Boltzmann transport, 4 runs (3 atoms, 5 bands): from 6 s (153 irreducible k-points) to 47 s (2,326 irreducible k-points) on 4 vCPUs, summing to 69 s.", "Together these used 15 vCPU-minutes."]}}